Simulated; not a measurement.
{"formula": "V6WAl", "space_group": "Amm2", "property": "magnetic moments under pressure", "method": {"name": "r²SCAN, from cells of slightly less and more volume with the shape and atoms relaxed, at 0 K", "program": "dft", "known_error": "In our tests of r²SCAN on three strongly magnetic metals, the net moment's fall with pressure was within 12% of the measured one in two of them, but three times too small in YFe₂, and in 29 crystals whose d ln m/d ln V was 1 or more, another meta-GGA found no magnetic order in half, and typically differed by a factor of two in the rest."}, "notes": ["The values leave out spin–orbit coupling."], "caution": "Some of these results are doubtful; see the notes after them.", "structure": {"cell": {"a": 4.228, "b": 6.063, "c": 8.588}, "sites": [["V", "2a", 0, 0, 0], ["V", "2b", 0.5, 0, 0.256], ["V", "4d", 0, 0.2286, 0.2575], ["V", "4e", 0.5, 0.2471, 0.0073], ["W", "2a", 0, 0, 0.5164], ["Al", "2b", 0.5, 0, 0.7571]], "relaxed_in": "r²SCAN", "starting_structure": "a calculated one from the Alexandria database"}, "values": {"log_moment_slope_with_log_volume": null, "hydrostatic_bulk_modulus_GPa": 189}, "ground_state": {"method": "r²SCAN", "program": "dft", "energy_above_hull_meV_per_atom": 48, "magnetic_order": "ferromagnetic", "kind_of_order_is_decided_in_this_method": false}, "notes_on_the_results": {"notes": ["With 2% less and more volume (steps of 0.02 in ln V), and the shape and atoms relaxed, in the same magnetic order, the pressure changes by +3.96 and −3.61 GPa, which is a bulk modulus of 189 GPa. Each 1% of volume changes a by 0.37%, b by 0.30% and c by 0.33%.", "The moments are lost when squeezed, so no slope is given. From the squeezed cell to the stretched one, the integral of the spin density's size is 0.009, 0.084 and 0.135 μB per atom.", "Its elastic constants didn't settle whether the structure is mechanically stable, and these results are for it with its symmetry kept.", "The remaining notes are on the crystal's structure and ground state.", "The magnetic order is undecided, since the lowest states are too close to rank with confidence. DFT often gives a metal weak moments that the real one lacks, so this one's may not be real."]}, "run_times": {"this_property": ["r²SCAN relaxation in a fixed cell, 10 runs (8 atoms, 768 k-points, spin-polarised): from 27 s (3 steps) to 3.5 min (4 steps) on 16 vCPUs, summing to 17 min."]}}